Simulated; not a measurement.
{"property": "adsorption energy beyond DFT", "adsorbate": "pyridine", "adsorbate_name": "pyridine", "adsorbate_formula": "C5H5N", "surface": "bare W(110)", "series": ["Adsorption of aromatic rings on bare W(110), changing the ring", "Adsorption of pyridine on the close-packed faces of bare metals, changing the metal", "Adsorption of pyridine on the metals, nitrides and oxides that meet in selective deposition, changing the surface"], "definition": "The energy of the slab with one adsorbate, less those of the relaxed clean slab and the free adsorbate, so that a negative one means binding. It has no zero-point, thermal or spin–orbit term.", "slab": "The slab was cut from the bulk crystal, with 4 atomic layers. The lowest 2 are held at the bulk's places. Its cell has 64 W, and one adsorbate on one side, which is 0.88 per nm².", "structures": "A value beyond DFT is from single points on r²SCAN+rVV10's lattice and structures, and not at its own minimum. The structure with the adsorbate is the lowest found in which it stays whole, from poses that learned potentials proposed. Its N is bonded to 1 W of the surface; 3 of its C are each bonded to 1 W of the surface; 1 of its C is bonded to 2 W of the surface; 1 of its H is bonded to 1 W of the surface.", "methods": {"RPA": "Exact exchange and the RPA's correlation on PBEsol's orbitals, with PAW, cutoffs of 570 eV for the orbitals and 200 eV for the response, and the DFT code's own corrections for that cutoff and for the mesh. It takes the whole slab, without spin, in a cell 22 Å high, with a shifted 2×2 mesh, and the free adsorbate in a box. The slab has Fermi–Dirac smearing of 0.1 eV.", "the functionals": "Plane-wave PAW DFT, with a dipole correction and Gaussian smearing of 0.2 eV, extrapolated to none. r²SCAN+rVV10 relaxed the slabs at a cutoff of 570 eV with a Γ-centred 3×3 mesh. rev-vdW-DF2 and vdW-DF2 each relaxed the lowest structure and its references again, with no search of its own (so a looser form may be lower in it) and with the slab scaled to its own lattice, at 510 eV (570 for vdW-DF2). The free adsorbate is in a box, at Γ with 0.01 eV of smearing, relaxed from a conformer that the learned potential OrbMol chose. The DFT code's cutoffs are the middle of a smooth edge, and its single points have its search for lower electronic states. The slab's runs have no spin."}, "known_errors": {"beyond DFT": "This sort of face and adsorbate is unchecked against measurements. Against 16 measured energies of NH₃ and small organic molecules on Cu, Ag, Au and Pt, RPA erred by 0.12 eV (18%) on average, and missed our marks for changes between like cases; r²SCAN+rVV10 erred by 0.22 eV (31%) in the same cases. In tests of convergence alone, a finer mesh or a higher response cutoff moved the RPA by 0.01 eV (1%) on average.", "the functionals": "Against 16 measured energies of NH₃ and small organic molecules on Cu, Ag, Au and Pt, r²SCAN+rVV10 failed our check. It missed them by 0.22 eV on average (31% of their mean), always binding too strongly, and changes between like cases by 0.22 eV (42%). The other methods' errors in the energies were 11% in rev-vdW-DF2, 34% in vdW-DF2 and 55% in RPBE (4 cases). Against the RPA on its own structures, on Cu, Ru, Mo and TiN, r²SCAN+rVV10 bound molecules more strongly by 0.42 eV on average (44%, in 38 cases), and atoms and radicals by 0.45 eV (12%, in 17). rev-vdW-DF2 did so by 21% and 13%. In 70 random cases, two searches that were at least as thorough as this one differed by over 0.05 eV in five (by up to 1.2 eV, or about 50%), and in a sixth only one of them found a minimum with the molecule whole. So a lower structure is missed in a few per cent or more. In 25 cases, 1.3 to 2 times the area moved the energy by 0.02 eV on average (1%), and 0.19 at most. On ten metallic faces two more held layers moved CO's and O's energies by 0.06 eV on average (2%), and by 0.13 at most."}, "doubts": ["Some of these results are doubtful; see the notes after them."], "adsorption_energy_eV": {"RPA": -2.7, "r²SCAN+rVV10": -3.34, "rev-vdW-DF2": -2.92, "vdW-DF2": -1.1}, "agreement": "All the methods agree on the sign.", "structure": {"about": "In Å, from the slab's nearest atom, with z along the outward normal.", "cell_ang": [[10.951, 0.0, 0.0], [-3.65, 10.325, 0.0], [0.0, 0.0, 28.0]], "adsorbate": ["C 2.71 1.60 2.11", "C 1.54 2.43 2.15", "C 0.29 1.77 1.80", "N 0.10 0.38 2.04", "C 1.24 -0.40 2.09", "C 2.58 0.15 2.20", "H 3.64 2.02 2.48", "H 1.53 3.36 2.70", "H -0.63 2.34 2.08", "H 1.08 -1.41 2.44", "H 3.32 -0.40 2.77"], "nearest_atoms_of_the_slab": ["W 0.00 0.00 0.00", "W 2.81 -0.01 0.03", "W 1.85 2.61 -0.02", "W -0.92 2.63 -0.10", "W 0.94 -2.57 -0.12", "W 4.60 2.59 -0.12", "W 0.93 5.19 -0.12", "W -2.73 0.01 -0.12", "W 3.68 -2.59 -0.12", "W 5.52 0.01 -0.12", "W -3.62 2.60 -0.11", "W -1.79 5.17 -0.11"]}, "notes_on_the_results": {"doubts": ["The RPA's value includes a correction of +0.37 eV for its mesh, which may be too coarse."]}, "run_times": ["the RPA on PBEsol's orbitals, in the DFT code, 2 runs (64 to 75 atoms): 197 to 205 s each on one H200.", "the RPA on PBEsol's orbitals, for the free adsorbate, in the DFT code (11 atoms): 29 s on one H200."]}